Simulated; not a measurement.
{"formula": "FeRhAl2", "space_group": "I4/mmm", "property": "Bader charges", "method": {"name": "r²SCAN, with Bader's analysis of the density", "program": "our DFT code", "known_error": "In our tests on over 100 crystals, our DFT code's and VASP's mean charges of an element differed by 0.01 e in the median, and by about 0.3 e at most, in perchlorates, where our DFT code's match a calculation with all the electrons."}, "notes": ["A Bader charge is not an oxidation state: in a salt it's usually smaller, and in an alloy it also counts how the atoms share the space.", "Our own script averages the atoms' charges, and gives any maximum of the density on a bond between two like atoms of a non-metal or metalloid to those atoms.", "Electrons between the atoms, as in an electride, count as an atom's unless the density has a maximum there.", "The remaining notes are on the crystal's structure and ground state.", "r²SCAN puts the magnetic metals Cr, Fe and Co too low in energy beside many of their compounds, so one that has been made can seem unstable, most of all where that element is among its competing phases.", "r²SCAN can give a metal moments that are too large, or that the real one lacks, and can choose the wrong order."], "structure": {"cell": {"a": 4.042, "c": 6.346}, "sites": [["Fe", "2a", 0, 0, 0], ["Rh", "2b", 0, 0, 0.5], ["Al", "4d", 0, 0.5, 0.25]], "relaxed_in": "r²SCAN", "starting_structure": "a calculated one from the Materials Project"}, "values": {"mean_charges_e": {"Fe": -0.82, "Rh": -2.93, "Al": 1.87}, "mean_basin_volumes_Å3": {"Fe": 15.4, "Rh": 24.7, "Al": 5.9}}, "ground_state": {"method": "r²SCAN", "program": "our DFT code", "energy_above_hull_meV_per_atom": 30, "magnetic_order": "antiferromagnetic"}, "notes_on_the_results": {"notes": ["The remaining notes are on the crystal's structure and ground state.", "The crystal's relaxation began in space group Fm-3m with 4 atoms in the primitive cell, and didn't keep that symmetry."]}, "run_times": {"this_property": ["Our DFT code, r²SCAN single point with Bader charges (8 atoms, 810 k-points, spin-polarised): 36 s on 4 vCPUs (AMD EPYC)."]}}